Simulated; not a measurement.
{"material": "amorphous Ta₀.₉Sm₀.₁O₂.₄ on GaN", "family": "amorphous insulators on GaN and silicon carbide", "design": {"channel": "GaN", "host": "Ta", "guest": "Sm", "share": 0.1, "nitrogen": 0}, "what": "one periodic stack of amorphous Ta₀.₉Sm₀.₁O₂.₄ and GaN(0001), with two interfaces", "formula": "Ga120Sm3Ta27H18N120O81", "method": "Quenched from the melt with the learned potential PET-MAD, and partly relaxed in r²SCAN (our DFT code) with the channel's inner planes held. The barriers use this stack's line-up, HSE06 edges for the channel, and dielectric-dependent PBE0 edges for the vibrating glass. The channel is two mirrored halves, whose backs are capped with hydrogen and face each other across a gap.", "check_against_measurements": {"summary": "Barriers for holes were compared with 18 photoemission values from three groups, mostly of simple oxides on GaN. A change of insulator within one group's values was 0.63 eV off, against 1.03 eV for predicting no change, but among the metal oxides alone it was hardly better than predicting no change. Barriers for electrons failed the same check (1.6 eV off, no better than no change), and oxynitrides, the interface's own dipole and the other properties are unchecked.", "properties": {"barrier for holes": {"bar": "missed, with an error in a change of 0.63 eV, where 0.5 was allowed and predicting no change gives 1.03", "least_change_taken_as_resolved": "0.65 eV"}}, "failed": {"barrier for electrons": "an error in a change of 1.63 eV, against a bar of 0.50 and 1.60 for predicting no change"}}, "known_limit": "Against 12 measured cases on GaN and SiC, ten of this method's conduction edges were within about 0.8 eV, as often high as low. MgO's was about 3 eV too low, and that of an oxide of Al and Ti 1.5 eV too high. So a change in the barrier for electrons between insulators was no better than predicting none. Where our DFT code holds a lanthanide's 4f shell in the core, it uses pslibrary's PAW files with an added f projector. That projector was set by agreement with VASP, so a repeat in VASP isn't wholly independent.", "caveats": ["The learned potential treated Sm as Y. DFT has Sm with its 4f shell in the core, so the edges leave out any 4f levels.", "By our own rule, a cell is partly crystallised if its cations' strongest Bragg peak is over half a perfect crystal's. Glassy ones have 0.15 to 0.4 of it, and some lie between.", "The hybrid's gaps of these glasses can miss those of real films by about 2 eV either way. Silica's is 9.9 eV against a measured 8.9 (Afanas'ev and Stesmans, 2000), and MgO's barriers on GaN are 2.3 eV for holes and 0.1 for electrons, against a measured 1.2 and 2.8 (Supardan and colleagues, 2019)."], "against_photoemission": "This very pair wasn't compared. In the check's Ta₂O₅ on GaN, the insulator's conduction edge over the channel's valence edge is 0.78 eV above one group's measured value, and the barrier for holes is 0.44 eV above one group's measured value. This design may miss by another amount.", "quench_ps": 13.8, "partly_crystallised": false, "strongest_bragg_peak_of_the_cations": 0.206, "barriers_ev": {"electrons": 1.391, "holes": 1.126}, "r2scan_gap_at_one_k_point_ev": 2.366, "largest_force_left_ev_angstrom": 0.119, "structure_from_learned_potential": {"lattice_angstrom": [[9.567, 5.524, 0.0], [-9.567, 5.524, 0.0], [0.0, 0.0, 46.202]], "sites_fractional": [["Ga", 0.9989, 0.4994, 0.6073], ["Ga", 0.1694, 0.8334, 0.6066], ["Ga", 0.0035, 0.0004, 0.6067], ["Ga", 0.168, 0.3376, 0.6065], ["Ga", 0.3332, 0.6653, 0.6074], ["Ga", 0.3317, 0.1674, 0.6088], ["Ga", 0.5002, 0.5041, 0.6085], ["Ga", 0.6671, 0.8329, 0.6079], ["Ga", 0.4962, 0.9989, 0.6068], ["Ga", 0.6658, 0.3362, 0.606], ["Ga", 0.8357, 0.6687, 0.6072], ["Ga", 0.8349, 0.1669, 0.606], ["N", 0.167, 0.6648, 0.5932], ["N", 0.3341, 0.0035, 0.5931], ["N", 0.1677, 0.1705, 0.5935], ["N", 0.336, 0.5029, 0.5927], ["N", 0.4997, 0.8339, 0.594], ["N", 0.4977, 0.3357, 0.5946], ["N", 0.6684, 0.6678, 0.5936], ["N", 0.8341, 0.9986, 0.5941], ["N", 0.6648, 0.1657, 0.5934], ["N", 0.8338, 0.5011, 0.5934], ["N", 0.0029, 0.833, 0.593], ["N", 0.9986, 0.3333, 0.5929], ["Ga", 0.1669, 0.6663, 0.5512], ["Ga", 0.3335, 0.0009, 0.5511], ["Ga", 0.1672, 0.1675, 0.5513], ["Ga", 0.3341, 0.5006, 0.551], ["Ga", 0.4998, 0.8332, 0.5514], ["Ga", 0.4989, 0.3337, 0.5517], ["Ga", 0.6667, 0.6665, 0.5514], ["Ga", 0.8333, 0.9994, 0.5513], ["Ga", 0.6661, 0.1663, 0.5511], ["Ga", 0.8339, 0.5004, 0.5511], ["Ga", 0.0005, 0.833, 0.5511], ["Ga", 0.0001, 0.3337, 0.5509], ["N", 0.0, 0.5, 0.5372], ["N", 0.1667, 0.8333, 0.5372], ["N", 0.0, 0.0, 0.5372], ["N", 0.1667, 0.3333, 0.5372], ["N", 0.3333, 0.6667, 0.5372], ["N", 0.3333, 0.1667, 0.5372], ["N", 0.5, 0.5, 0.5372], ["N", 0.6667, 0.8333, 0.5372], ["N", 0.5, 0.0, 0.5372], ["N", 0.6667, 0.3333, 0.5372], ["N", 0.8333, 0.6667, 0.5372], ["N", 0.8333, 0.1667, 0.5372], ["Ga", 0.0, 0.5, 0.4949], ["Ga", 0.1667, 0.8333, 0.4949], ["Ga", 0.0, 0.0, 0.4949], ["Ga", 0.1667, 0.3333, 0.4949], ["Ga", 0.3333, 0.6667, 0.4949], ["Ga", 0.3333, 0.1667, 0.4949], ["Ga", 0.5, 0.5, 0.4949], ["Ga", 0.6667, 0.8333, 0.4949], ["Ga", 0.5, 0.0, 0.4949], ["Ga", 0.6667, 0.3333, 0.4949], ["Ga", 0.8333, 0.6667, 0.4949], ["Ga", 0.8333, 0.1667, 0.4949], ["N", 0.1667, 0.6667, 0.481], ["N", 0.3333, 1.0, 0.481], ["N", 0.1667, 0.1667, 0.481], ["N", 0.3333, 0.5, 0.481], ["N", 0.5, 0.8333, 0.481], ["N", 0.5, 0.3333, 0.481], ["N", 0.6667, 0.6667, 0.481], ["N", 0.8333, 1.0, 0.481], ["N", 0.6667, 0.1667, 0.481], ["N", 0.8333, 0.5, 0.481], ["N", 0.0, 0.8333, 0.481], ["N", 1.0, 0.3333, 0.481], ["Ga", 0.1667, 0.6667, 0.4386], ["Ga", 0.3333, 1.0, 0.4386], ["Ga", 0.1667, 0.1667, 0.4386], ["Ga", 0.3333, 0.5, 0.4386], ["Ga", 0.5, 0.8333, 0.4386], ["Ga", 0.5, 0.3333, 0.4386], ["Ga", 0.6667, 0.6667, 0.4386], ["Ga", 0.8333, 1.0, 0.4386], ["Ga", 0.6667, 0.1667, 0.4386], ["Ga", 0.8333, 0.5, 0.4386], ["Ga", 0.0, 0.8333, 0.4386], ["Ga", 1.0, 0.3333, 0.4386], ["N", 0.0, 0.5, 0.4248], ["N", 0.1667, 0.8333, 0.4248], ["N", 0.0, 0.0, 0.4248], ["N", 0.1667, 0.3333, 0.4248], ["N", 0.3333, 0.6667, 0.4248], ["N", 0.3333, 0.1667, 0.4248], ["N", 0.5, 0.5, 0.4248], ["N", 0.6667, 0.8333, 0.4248], ["N", 0.5, 0.0, 0.4248], ["N", 0.6667, 0.3333, 0.4248], ["N", 0.8333, 0.6667, 0.4248], ["N", 0.8333, 0.1667, 0.4248], ["Ga", 0.0, 0.5, 0.3824], ["Ga", 0.1667, 0.8333, 0.3824], ["Ga", 0.0, 0.0, 0.3824], ["Ga", 0.1667, 0.3333, 0.3824], ["Ga", 0.3333, 0.6667, 0.3824], ["Ga", 0.3333, 0.1667, 0.3824], ["Ga", 0.5, 0.5, 0.3824], ["Ga", 0.6667, 0.8333, 0.3824], ["Ga", 0.5, 0.0, 0.3824], ["Ga", 0.6667, 0.3333, 0.3824], ["Ga", 0.8333, 0.6667, 0.3824], ["Ga", 0.8333, 0.1667, 0.3824], ["N", 0.1667, 0.6667, 0.3686], ["N", 0.3333, 1.0, 0.3686], ["N", 0.1667, 0.1667, 0.3686], ["N", 0.3333, 0.5, 0.3686], ["N", 0.5, 0.8333, 0.3686], ["N", 0.5, 0.3333, 0.3686], ["N", 0.6667, 0.6667, 0.3686], ["N", 0.8333, 1.0, 0.3686], ["N", 0.6667, 0.1667, 0.3686], ["N", 0.8333, 0.5, 0.3686], ["N", 0.0, 0.8333, 0.3686], ["N", 1.0, 0.3333, 0.3686], ["H", 0.3333, 1.0, 0.3465], ["H", 0.1667, 0.1667, 0.3465], ["H", 0.3333, 0.5, 0.3465], ["H", 0.5, 0.8333, 0.3465], ["H", 0.6667, 0.6667, 0.3465], ["H", 0.6667, 0.1667, 0.3465], ["H", 0.8333, 0.5, 0.3465], ["H", 0.0, 0.8333, 0.3465], ["H", 1.0, 0.3333, 0.3465], ["Ga", 0.0002, 0.4965, 0.0035], ["Ga", 0.1726, 0.8409, 0.9971], ["Ga", 0.9949, 0.9958, 0.0026], ["Ga", 0.1612, 0.3276, 0.0001], ["Ga", 0.3296, 0.6627, 0.9991], ["Ga", 0.33, 0.1654, 0.0028], ["Ga", 0.498, 0.4961, 0.0024], ["Ga", 0.6578, 0.8233, 0.9977], ["Ga", 0.5054, 0.002, 0.9995], ["Ga", 0.666, 0.3317, 0.001], ["Ga", 0.8378, 0.6628, 0.9983], ["Ga", 0.8333, 0.1639, 0.0015], ["N", 0.1683, 0.6723, 0.013], ["N", 0.3377, 0.001, 0.0135], ["N", 0.1629, 0.1637, 0.0152], ["N", 0.3294, 0.496, 0.0139], ["N", 0.4961, 0.8297, 0.013], ["N", 0.4994, 0.3313, 0.0152], ["N", 0.6699, 0.6635, 0.0127], ["N", 0.823, 0.9898, 0.014], ["N", 0.6686, 0.1681, 0.0146], ["N", 0.8321, 0.4972, 0.0142], ["N", 0.0023, 0.8305, 0.0129], ["N", 0.9985, 0.3277, 0.0159], ["Ga", 0.1681, 0.6689, 0.0556], ["Ga", 0.3339, 0.9993, 0.0559], ["Ga", 0.1662, 0.167, 0.0569], ["Ga", 0.3322, 0.4995, 0.0562], ["Ga", 0.4998, 0.8329, 0.0555], ["Ga", 0.5003, 0.3332, 0.0569], ["Ga", 0.6682, 0.6674, 0.0556], ["Ga", 0.831, 0.9981, 0.0561], ["Ga", 0.667, 0.1669, 0.0564], ["Ga", 0.8327, 0.4998, 0.0564], ["Ga", 0.0008, 0.8322, 0.0556], ["Ga", 0.9999, 0.332, 0.0571], ["N", 0.0, 0.5, 0.0701], ["N", 0.1667, 0.8333, 0.0701], ["N", 0.0, 0.0, 0.0701], ["N", 0.1667, 0.3333, 0.0701], ["N", 0.3333, 0.6667, 0.0701], ["N", 0.3333, 0.1667, 0.0701], ["N", 0.5, 0.5, 0.0701], ["N", 0.6667, 0.8333, 0.0701], ["N", 0.5, 0.0, 0.0701], ["N", 0.6667, 0.3333, 0.0701], ["N", 0.8333, 0.6667, 0.0701], ["N", 0.8333, 0.1667, 0.0701], ["Ga", 0.0, 0.5, 0.1124], ["Ga", 0.1667, 0.8333, 0.1124], ["Ga", 0.0, 0.0, 0.1124], ["Ga", 0.1667, 0.3333, 0.1124], ["Ga", 0.3333, 0.6667, 0.1124], ["Ga", 0.3333, 0.1667, 0.1124], ["Ga", 0.5, 0.5, 0.1124], ["Ga", 0.6667, 0.8333, 0.1124], ["Ga", 0.5, 0.0, 0.1124], ["Ga", 0.6667, 0.3333, 0.1124], ["Ga", 0.8333, 0.6667, 0.1124], ["Ga", 0.8333, 0.1667, 0.1124], ["N", 0.1667, 0.6667, 0.1263], ["N", 0.3333, 1.0, 0.1263], ["N", 0.1667, 0.1667, 0.1263], ["N", 0.3333, 0.5, 0.1263], ["N", 0.5, 0.8333, 0.1263], ["N", 0.5, 0.3333, 0.1263], ["N", 0.6667, 0.6667, 0.1263], ["N", 0.8333, 1.0, 0.1263], ["N", 0.6667, 0.1667, 0.1263], ["N", 0.8333, 0.5, 0.1263], ["N", 0.0, 0.8333, 0.1263], ["N", 1.0, 0.3333, 0.1263], ["Ga", 0.1667, 0.6667, 0.1686], ["Ga", 0.3333, 1.0, 0.1686], ["Ga", 0.1667, 0.1667, 0.1686], ["Ga", 0.3333, 0.5, 0.1686], ["Ga", 0.5, 0.8333, 0.1686], ["Ga", 0.5, 0.3333, 0.1686], ["Ga", 0.6667, 0.6667, 0.1686], ["Ga", 0.8333, 1.0, 0.1686], ["Ga", 0.6667, 0.1667, 0.1686], ["Ga", 0.8333, 0.5, 0.1686], ["Ga", 0.0, 0.8333, 0.1686], ["Ga", 1.0, 0.3333, 0.1686], ["N", 0.0, 0.5, 0.1825], ["N", 0.1667, 0.8333, 0.1825], ["N", 0.0, 0.0, 0.1825], ["N", 0.1667, 0.3333, 0.1825], ["N", 0.3333, 0.6667, 0.1825], ["N", 0.3333, 0.1667, 0.1825], ["N", 0.5, 0.5, 0.1825], ["N", 0.6667, 0.8333, 0.1825], ["N", 0.5, 0.0, 0.1825], ["N", 0.6667, 0.3333, 0.1825], ["N", 0.8333, 0.6667, 0.1825], ["N", 0.8333, 0.1667, 0.1825], ["Ga", 0.0, 0.5, 0.2249], ["Ga", 0.1667, 0.8333, 0.2249], ["Ga", 0.0, 0.0, 0.2249], ["Ga", 0.1667, 0.3333, 0.2249], ["Ga", 0.3333, 0.6667, 0.2249], ["Ga", 0.3333, 0.1667, 0.2249], ["Ga", 0.5, 0.5, 0.2249], ["Ga", 0.6667, 0.8333, 0.2249], ["Ga", 0.5, 0.0, 0.2249], ["Ga", 0.6667, 0.3333, 0.2249], ["Ga", 0.8333, 0.6667, 0.2249], ["Ga", 0.8333, 0.1667, 0.2249], ["N", 0.1667, 0.6667, 0.2387], ["N", 0.3333, 1.0, 0.2387], ["N", 0.1667, 0.1667, 0.2387], ["N", 0.3333, 0.5, 0.2387], ["N", 0.5, 0.8333, 0.2387], ["N", 0.5, 0.3333, 0.2387], ["N", 0.6667, 0.6667, 0.2387], ["N", 0.8333, 1.0, 0.2387], ["N", 0.6667, 0.1667, 0.2387], ["N", 0.8333, 0.5, 0.2387], ["N", 0.0, 0.8333, 0.2387], ["N", 1.0, 0.3333, 0.2387], ["H", 0.3333, 1.0, 0.2608], ["H", 0.1667, 0.1667, 0.2608], ["H", 0.3333, 0.5, 0.2608], ["H", 0.5, 0.8333, 0.2608], ["H", 0.6667, 0.6667, 0.2608], ["H", 0.6667, 0.1667, 0.2608], ["H", 0.8333, 0.5, 0.2608], ["H", 0.0, 0.8333, 0.2608], ["H", 1.0, 0.3333, 0.2608], ["O", 0.8719, 0.5645, 0.8133], ["Ta", 0.1276, 0.4753, 0.9348], ["O", 0.4817, 0.4753, 0.9618], ["O", 0.6728, 0.6911, 0.7003], ["O", 0.6883, 0.174, 0.8153], ["Ta", 0.6618, 0.6558, 0.7468], ["O", 0.2108, 0.8358, 0.645], ["O", 0.8132, 0.5914, 0.8944], ["Ta", 0.1905, 0.5159, 0.837], ["O", 0.0888, 0.267, 0.7482], ["O", 0.0725, 0.4218, 0.8687], ["O", 0.0216, 0.8832, 0.6958], ["Ta", 0.3254, 0.836, 0.6752], ["O", 0.0653, 0.38, 0.7023], ["Ta", 0.8552, 0.6329, 0.8498], ["O", 0.8344, 0.7811, 0.7593], ["O", 0.8188, 0.1304, 0.8564], ["Sm", 0.9828, 0.9149, 0.7948], ["Ta", 0.4846, 0.3058, 0.9404], ["O", 0.2708, 0.1666, 0.7145], ["O", 0.3385, 0.6692, 0.6492], ["O", 0.4804, 0.818, 0.6922], ["O", 0.3632, 0.2755, 0.7992], ["Ta", 0.1496, 0.5008, 0.6697], ["O", 0.2142, 0.6855, 0.823], ["O", 0.8189, 0.1677, 0.6461], ["Ta", 0.8274, 0.374, 0.8061], ["O", 0.1503, 0.1215, 0.9162], ["O", 0.1106, 0.189, 0.6854], ["O", 0.6326, 0.4722, 0.738], ["O", 0.0732, 0.5981, 0.9166], ["Ta", 0.5197, 0.6793, 0.6728], ["O", 0.5734, 0.5643, 0.7819], ["Ta", 0.6895, 0.0717, 0.9321], ["O", 0.539, 0.6906, 0.8986], ["O", 0.8224, 0.986, 0.8013], ["Ta", 0.2179, 0.3225, 0.7146], ["O", 0.2962, 0.9734, 0.6951], ["O", 0.0871, 0.1376, 0.8021], ["O", 0.639, 0.3336, 0.9608], ["Ta", 0.9466, 0.6672, 0.9225], ["O", 0.0258, 0.9905, 0.6454], ["Sm", 0.8769, 0.2619, 0.7311], ["O", 0.2103, 0.8932, 0.9575], ["Ta", 0.4791, 0.4491, 0.8683], ["O", 0.5024, 0.0048, 0.649], ["O", 0.5558, 0.031, 0.9612], ["O", 0.4415, 0.275, 0.858], ["Ta", 0.5479, 0.9043, 0.7529], ["O", 0.424, 0.1506, 0.9165], ["O", 0.3167, 0.6225, 0.9591], ["O", 0.866, 0.6464, 0.959], ["O", 0.1758, 0.3844, 0.6446], ["O", 0.3476, 0.367, 0.7495], ["O", 0.2919, 0.494, 0.9161], ["Ta", 0.3068, 0.0361, 0.7371], ["O", 0.5407, 0.735, 0.7455], ["O", 0.4572, 0.9475, 0.8507], ["Ta", 0.5233, 0.3735, 0.7713], ["O", 0.0021, 0.4017, 0.8174], ["O", 0.706, 0.2085, 0.7005], ["O", 0.8285, 0.026, 0.9169], ["O", 0.3282, 0.1876, 0.9631], ["O", 0.3106, 0.1486, 0.6484], ["Ta", 0.2376, 0.829, 0.8524], ["Ta", 0.0055, 0.136, 0.936], ["O", 0.849, 0.3626, 0.7672], ["O", 0.2584, 0.9143, 0.8913], ["O", 0.3053, 0.6898, 0.871], ["O", 0.9991, 0.303, 0.9151], ["O", 0.4981, 0.5366, 0.6477], ["O", 0.6259, 0.3507, 0.8009], ["O", 0.0219, 0.4798, 0.9656], ["Ta", 0.8591, 0.7142, 0.6856], ["O", 0.7377, 0.2287, 0.909], ["Sm", 0.4582, 0.1468, 0.8247], ["O", 0.0144, 0.506, 0.6473], ["Ta", 0.6995, 0.0036, 0.8226], ["O", 0.0458, 0.7035, 0.8626], ["O", 0.7189, 0.0448, 0.7429], ["Ta", 0.4969, 0.8147, 0.8757], ["O", 0.5984, 0.7633, 0.9593], ["O", 0.3457, 0.4862, 0.8522], ["O", 0.0265, 0.8537, 0.9157], ["O", 0.8749, 0.585, 0.7036], ["Ta", 0.2101, 0.2945, 0.7834], ["Ta", 0.8779, 0.2922, 0.8772], ["O", 0.4583, 0.1791, 0.7571], ["O", 0.3352, 0.4972, 0.6961], ["Ta", 0.6694, 0.1731, 0.6623], ["O", 0.897, 0.8021, 0.8358], ["O", 0.8106, 0.3894, 0.8567], ["O", 0.5458, 0.9323, 0.9074], ["O", 0.5025, 0.4414, 0.9101], ["O", 0.6625, 0.3212, 0.646], ["O", 0.1306, 0.3097, 0.96], ["O", 0.6486, 0.5578, 0.851], ["O", 0.8424, 0.673, 0.6466], ["O", 0.2387, 0.9606, 0.8274], ["O", 0.5483, 0.9188, 0.793], ["Ta", 0.4675, 0.6094, 0.9361], ["Ta", 0.1612, 0.0537, 0.6744], ["O", 0.9906, 0.0089, 0.9636], ["O", 0.24, 0.455, 0.8017], ["O", 0.6439, 0.8155, 0.6478], ["O", 0.1615, 0.9666, 0.7619], ["O", 0.8384, 0.1491, 0.9619], ["Ta", 0.2264, 0.9971, 0.9235], ["O", 0.3903, 0.9167, 0.7423], ["O", 0.6291, 0.8415, 0.847], ["O", 0.1942, 0.6729, 0.6928]]}, "structure_after_r2scan": {"lattice_angstrom": [[9.567, 5.524, 0.0], [-9.567, 5.524, 0.0], [0.0, 0.0, 46.202]], "sites_fractional": [["Ga", 0.0002, 0.4982, 0.607], ["Ga", 0.1688, 0.8315, 0.6069], ["Ga", 0.0027, 0.9989, 0.6072], ["Ga", 0.1679, 0.335, 0.6064], ["Ga", 0.3333, 0.6642, 0.607], ["Ga", 0.3299, 0.1649, 0.6091], ["Ga", 0.4998, 0.5027, 0.6084], ["Ga", 0.6673, 0.8315, 0.6076], ["Ga", 0.4947, 0.9959, 0.6059], ["Ga", 0.6647, 0.335, 0.6052], ["Ga", 0.8351, 0.6665, 0.6066], ["Ga", 0.8346, 0.1663, 0.6066], ["N", 0.1674, 0.6645, 0.593], ["N", 0.3327, 0.0017, 0.5931], ["N", 0.1668, 0.1678, 0.5935], ["N", 0.3354, 0.5012, 0.5927], ["N", 0.4999, 0.832, 0.5936], ["N", 0.4957, 0.3337, 0.5944], ["N", 0.6687, 0.6665, 0.5934], ["N", 0.8341, 0.9984, 0.5942], ["N", 0.6642, 0.1642, 0.5932], ["N", 0.8344, 0.4994, 0.5932], ["N", 0.0024, 0.8317, 0.5933], ["N", 0.9987, 0.3316, 0.5929], ["Ga", 0.167, 0.6665, 0.5511], ["Ga", 0.3331, 0.0008, 0.5511], ["Ga", 0.167, 0.167, 0.5514], ["Ga", 0.334, 0.5004, 0.551], ["Ga", 0.4999, 0.8328, 0.5512], ["Ga", 0.4982, 0.3333, 0.5517], ["Ga", 0.6667, 0.6663, 0.5513], ["Ga", 0.8335, 0.9996, 0.5515], ["Ga", 0.6663, 0.1661, 0.551], ["Ga", 0.8341, 0.5004, 0.551], ["Ga", 0.0005, 0.8331, 0.5512], ["Ga", 0.0001, 0.3333, 0.551], ["N", 0.0, 0.5, 0.5372], ["N", 0.1667, 0.8333, 0.5372], ["N", 0.0, 0.0, 0.5372], ["N", 0.1667, 0.3333, 0.5372], ["N", 0.3333, 0.6667, 0.5372], ["N", 0.3333, 0.1667, 0.5372], ["N", 0.5, 0.5, 0.5372], ["N", 0.6667, 0.8333, 0.5372], ["N", 0.5, 0.0, 0.5372], ["N", 0.6667, 0.3333, 0.5372], ["N", 0.8333, 0.6667, 0.5372], ["N", 0.8333, 0.1667, 0.5372], ["Ga", 0.0, 0.5, 0.4949], ["Ga", 0.1667, 0.8333, 0.4949], ["Ga", 0.0, 0.0, 0.4949], ["Ga", 0.1667, 0.3333, 0.4949], ["Ga", 0.3333, 0.6667, 0.4949], ["Ga", 0.3333, 0.1667, 0.4949], ["Ga", 0.5, 0.5, 0.4949], ["Ga", 0.6667, 0.8333, 0.4949], ["Ga", 0.5, 0.0, 0.4949], ["Ga", 0.6667, 0.3333, 0.4949], ["Ga", 0.8333, 0.6667, 0.4949], ["Ga", 0.8333, 0.1667, 0.4949], ["N", 0.1667, 0.6667, 0.481], ["N", 0.3333, 1.0, 0.481], ["N", 0.1667, 0.1667, 0.481], ["N", 0.3333, 0.5, 0.481], ["N", 0.5, 0.8333, 0.481], ["N", 0.5, 0.3333, 0.481], ["N", 0.6667, 0.6667, 0.481], ["N", 0.8333, 1.0, 0.481], ["N", 0.6667, 0.1667, 0.481], ["N", 0.8333, 0.5, 0.481], ["N", 0.0, 0.8333, 0.481], ["N", 1.0, 0.3333, 0.481], ["Ga", 0.1667, 0.6667, 0.4386], ["Ga", 0.3333, 1.0, 0.4386], ["Ga", 0.1667, 0.1667, 0.4386], ["Ga", 0.3333, 0.5, 0.4386], ["Ga", 0.5, 0.8333, 0.4386], ["Ga", 0.5, 0.3333, 0.4386], ["Ga", 0.6667, 0.6667, 0.4386], ["Ga", 0.8333, 1.0, 0.4386], ["Ga", 0.6667, 0.1667, 0.4386], ["Ga", 0.8333, 0.5, 0.4386], ["Ga", 0.0, 0.8333, 0.4386], ["Ga", 1.0, 0.3333, 0.4386], ["N", 0.0, 0.5, 0.4248], ["N", 0.1667, 0.8333, 0.4248], ["N", 0.0, 0.0, 0.4248], ["N", 0.1667, 0.3333, 0.4248], ["N", 0.3333, 0.6667, 0.4248], ["N", 0.3333, 0.1667, 0.4248], ["N", 0.5, 0.5, 0.4248], ["N", 0.6667, 0.8333, 0.4248], ["N", 0.5, 0.0, 0.4248], ["N", 0.6667, 0.3333, 0.4248], ["N", 0.8333, 0.6667, 0.4248], ["N", 0.8333, 0.1667, 0.4248], ["Ga", 0.0, 0.5, 0.3824], ["Ga", 0.1667, 0.8333, 0.3824], ["Ga", 0.0, 0.0, 0.3824], ["Ga", 0.1667, 0.3333, 0.3824], ["Ga", 0.3333, 0.6667, 0.3824], ["Ga", 0.3333, 0.1667, 0.3824], ["Ga", 0.5, 0.5, 0.3824], ["Ga", 0.6667, 0.8333, 0.3824], ["Ga", 0.5, 0.0, 0.3824], ["Ga", 0.6667, 0.3333, 0.3824], ["Ga", 0.8333, 0.6667, 0.3824], ["Ga", 0.8333, 0.1667, 0.3824], ["N", 0.1667, 0.6667, 0.3686], ["N", 0.3333, 1.0, 0.3686], ["N", 0.1667, 0.1667, 0.3686], ["N", 0.3333, 0.5, 0.3686], ["N", 0.5, 0.8333, 0.3686], ["N", 0.5, 0.3333, 0.3686], ["N", 0.6667, 0.6667, 0.3686], ["N", 0.8333, 1.0, 0.3686], ["N", 0.6667, 0.1667, 0.3686], ["N", 0.8333, 0.5, 0.3686], ["N", 0.0, 0.8333, 0.3686], ["N", 1.0, 0.3333, 0.3686], ["H", 0.3333, 1.0, 0.3465], ["H", 0.1667, 0.1667, 0.3465], ["H", 0.3333, 0.5, 0.3465], ["H", 0.5, 0.8333, 0.3465], ["H", 0.6667, 0.6667, 0.3465], ["H", 0.6667, 0.1667, 0.3465], ["H", 0.8333, 0.5, 0.3465], ["H", 0.0, 0.8333, 0.3465], ["H", 1.0, 0.3333, 0.3465], ["Ga", 0.0012, 0.4994, 0.0031], ["Ga", 0.1722, 0.843, 0.9971], ["Ga", 0.9969, 0.0001, 0.002], ["Ga", 0.1632, 0.3325, 1.0], ["Ga", 0.3308, 0.6662, 0.9991], ["Ga", 0.331, 0.1676, 0.002], ["Ga", 0.4973, 0.499, 0.0027], ["Ga", 0.6594, 0.826, 0.9975], ["Ga", 0.507, 0.0053, 0.9991], ["Ga", 0.6669, 0.3349, 0.0008], ["Ga", 0.8395, 0.6668, 0.9982], ["Ga", 0.8344, 0.1679, 0.0017], ["N", 0.1693, 0.675, 0.013], ["N", 0.3387, 0.0034, 0.0132], ["N", 0.1653, 0.1679, 0.0148], ["N", 0.3299, 0.5001, 0.0143], ["N", 0.498, 0.833, 0.0127], ["N", 0.4995, 0.3334, 0.0149], ["N", 0.6705, 0.6658, 0.0126], ["N", 0.8247, 0.9933, 0.0136], ["N", 0.6695, 0.1714, 0.0146], ["N", 0.8332, 0.5005, 0.014], ["N", 0.0031, 0.8348, 0.013], ["N", 0.0002, 0.3315, 0.0158], ["Ga", 0.1682, 0.6693, 0.0556], ["Ga", 0.3341, 0.9997, 0.0557], ["Ga", 0.1666, 0.1675, 0.0566], ["Ga", 0.3319, 0.4999, 0.0563], ["Ga", 0.5, 0.8334, 0.0554], ["Ga", 0.5001, 0.3331, 0.0568], ["Ga", 0.6684, 0.6677, 0.0556], ["Ga", 0.8312, 0.9984, 0.0559], ["Ga", 0.6669, 0.1673, 0.0564], ["Ga", 0.8328, 0.5002, 0.0562], ["Ga", 0.0009, 0.833, 0.0556], ["Ga", 0.0002, 0.3326, 0.057], ["N", 0.0, 0.5, 0.0701], ["N", 0.1667, 0.8333, 0.0701], ["N", 0.0, 0.0, 0.0701], ["N", 0.1667, 0.3333, 0.0701], ["N", 0.3333, 0.6667, 0.0701], ["N", 0.3333, 0.1667, 0.0701], ["N", 0.5, 0.5, 0.0701], ["N", 0.6667, 0.8333, 0.0701], ["N", 0.5, 0.0, 0.0701], ["N", 0.6667, 0.3333, 0.0701], ["N", 0.8333, 0.6667, 0.0701], ["N", 0.8333, 0.1667, 0.0701], ["Ga", 0.0, 0.5, 0.1124], ["Ga", 0.1667, 0.8333, 0.1124], ["Ga", 0.0, 0.0, 0.1124], ["Ga", 0.1667, 0.3333, 0.1124], ["Ga", 0.3333, 0.6667, 0.1124], ["Ga", 0.3333, 0.1667, 0.1124], ["Ga", 0.5, 0.5, 0.1124], ["Ga", 0.6667, 0.8333, 0.1124], ["Ga", 0.5, 0.0, 0.1124], ["Ga", 0.6667, 0.3333, 0.1124], ["Ga", 0.8333, 0.6667, 0.1124], ["Ga", 0.8333, 0.1667, 0.1124], ["N", 0.1667, 0.6667, 0.1263], ["N", 0.3333, 1.0, 0.1263], ["N", 0.1667, 0.1667, 0.1263], ["N", 0.3333, 0.5, 0.1263], ["N", 0.5, 0.8333, 0.1263], ["N", 0.5, 0.3333, 0.1263], ["N", 0.6667, 0.6667, 0.1263], ["N", 0.8333, 1.0, 0.1263], ["N", 0.6667, 0.1667, 0.1263], ["N", 0.8333, 0.5, 0.1263], ["N", 0.0, 0.8333, 0.1263], ["N", 1.0, 0.3333, 0.1263], ["Ga", 0.1667, 0.6667, 0.1686], ["Ga", 0.3333, 1.0, 0.1686], ["Ga", 0.1667, 0.1667, 0.1686], ["Ga", 0.3333, 0.5, 0.1686], ["Ga", 0.5, 0.8333, 0.1686], ["Ga", 0.5, 0.3333, 0.1686], ["Ga", 0.6667, 0.6667, 0.1686], ["Ga", 0.8333, 1.0, 0.1686], ["Ga", 0.6667, 0.1667, 0.1686], ["Ga", 0.8333, 0.5, 0.1686], ["Ga", 0.0, 0.8333, 0.1686], ["Ga", 1.0, 0.3333, 0.1686], ["N", 0.0, 0.5, 0.1825], ["N", 0.1667, 0.8333, 0.1825], ["N", 0.0, 0.0, 0.1825], ["N", 0.1667, 0.3333, 0.1825], ["N", 0.3333, 0.6667, 0.1825], ["N", 0.3333, 0.1667, 0.1825], ["N", 0.5, 0.5, 0.1825], ["N", 0.6667, 0.8333, 0.1825], ["N", 0.5, 0.0, 0.1825], ["N", 0.6667, 0.3333, 0.1825], ["N", 0.8333, 0.6667, 0.1825], ["N", 0.8333, 0.1667, 0.1825], ["Ga", 0.0, 0.5, 0.2249], ["Ga", 0.1667, 0.8333, 0.2249], ["Ga", 0.0, 0.0, 0.2249], ["Ga", 0.1667, 0.3333, 0.2249], ["Ga", 0.3333, 0.6667, 0.2249], ["Ga", 0.3333, 0.1667, 0.2249], ["Ga", 0.5, 0.5, 0.2249], ["Ga", 0.6667, 0.8333, 0.2249], ["Ga", 0.5, 0.0, 0.2249], ["Ga", 0.6667, 0.3333, 0.2249], ["Ga", 0.8333, 0.6667, 0.2249], ["Ga", 0.8333, 0.1667, 0.2249], ["N", 0.1667, 0.6667, 0.2387], ["N", 0.3333, 1.0, 0.2387], ["N", 0.1667, 0.1667, 0.2387], ["N", 0.3333, 0.5, 0.2387], ["N", 0.5, 0.8333, 0.2387], ["N", 0.5, 0.3333, 0.2387], ["N", 0.6667, 0.6667, 0.2387], ["N", 0.8333, 1.0, 0.2387], ["N", 0.6667, 0.1667, 0.2387], ["N", 0.8333, 0.5, 0.2387], ["N", 0.0, 0.8333, 0.2387], ["N", 1.0, 0.3333, 0.2387], ["H", 0.3333, 1.0, 0.2608], ["H", 0.1667, 0.1667, 0.2608], ["H", 0.3333, 0.5, 0.2608], ["H", 0.5, 0.8333, 0.2608], ["H", 0.6667, 0.6667, 0.2608], ["H", 0.6667, 0.1667, 0.2608], ["H", 0.8333, 0.5, 0.2608], ["H", 0.0, 0.8333, 0.2608], ["H", 1.0, 0.3333, 0.2608], ["O", 0.8853, 0.6012, 0.8163], ["Ta", 0.1364, 0.4939, 0.9346], ["O", 0.4704, 0.4751, 0.9627], ["O", 0.6857, 0.6898, 0.6992], ["O", 0.709, 0.2079, 0.8152], ["Ta", 0.6954, 0.6975, 0.7489], ["O", 0.2068, 0.8336, 0.6455], ["O", 0.8204, 0.6162, 0.8964], ["Ta", 0.1996, 0.5489, 0.8364], ["O", 0.1139, 0.2874, 0.7491], ["O", 0.0848, 0.4536, 0.8689], ["O", 0.0144, 0.8539, 0.6934], ["Ta", 0.3224, 0.8329, 0.6757], ["O", 0.0724, 0.3816, 0.7015], ["Ta", 0.8619, 0.6653, 0.8525], ["O", 0.8696, 0.8067, 0.7623], ["O", 0.841, 0.163, 0.8566], ["Sm", 0.0216, 0.9509, 0.7992], ["Ta", 0.491, 0.3214, 0.9401], ["O", 0.3028, 0.1911, 0.7112], ["O", 0.3386, 0.6652, 0.6482], ["O", 0.4791, 0.8129, 0.6898], ["O", 0.383, 0.3039, 0.7984], ["Ta", 0.1595, 0.498, 0.6688], ["O", 0.2159, 0.718, 0.8237], ["O", 0.8129, 0.1693, 0.6464], ["Ta", 0.8397, 0.4105, 0.8071], ["O", 0.1587, 0.146, 0.9159], ["O", 0.1003, 0.1682, 0.6901], ["O", 0.673, 0.5147, 0.7402], ["O", 0.0815, 0.6159, 0.917], ["Ta", 0.5288, 0.68, 0.6729], ["O", 0.5848, 0.6003, 0.7806], ["Ta", 0.699, 0.0932, 0.9322], ["O", 0.5365, 0.6999, 0.8966], ["O", 0.8445, 0.0148, 0.8018], ["Ta", 0.2257, 0.3245, 0.7149], ["O", 0.2943, 0.9713, 0.6961], ["O", 0.1109, 0.1796, 0.805], ["O", 0.6426, 0.3418, 0.9606], ["Ta", 0.9616, 0.6945, 0.923], ["O", 0.0225, 0.9881, 0.6459], ["Sm", 0.8686, 0.3486, 0.7246], ["O", 0.2023, 0.8928, 0.9575], ["Ta", 0.4893, 0.4982, 0.8707], ["O", 0.4946, 0.9985, 0.6476], ["O", 0.56, 0.0406, 0.961], ["O", 0.4436, 0.3206, 0.8609], ["Ta", 0.5945, 0.9661, 0.7549], ["O", 0.4289, 0.1754, 0.9145], ["O", 0.322, 0.6321, 0.9589], ["O", 0.8761, 0.6629, 0.9591], ["O", 0.1773, 0.3713, 0.6449], ["O", 0.369, 0.3887, 0.7486], ["O", 0.2985, 0.5052, 0.915], ["Ta", 0.3445, 0.073, 0.7359], ["O", 0.617, 0.8165, 0.7425], ["O", 0.4594, 0.9737, 0.8531], ["Ta", 0.5435, 0.4061, 0.7705], ["O", 0.0139, 0.4332, 0.8174], ["O", 0.6729, 0.2015, 0.6992], ["O", 0.8339, 0.0437, 0.917], ["O", 0.331, 0.1836, 0.9618], ["O", 0.3021, 0.1426, 0.6486], ["Ta", 0.2412, 0.8555, 0.8549], ["Ta", 0.0123, 0.153, 0.936], ["O", 0.866, 0.4231, 0.7682], ["O", 0.2661, 0.936, 0.8941], ["O", 0.3097, 0.717, 0.8714], ["O", 0.0087, 0.3211, 0.9148], ["O", 0.5034, 0.537, 0.6474], ["O", 0.6387, 0.3853, 0.8023], ["O", 0.0252, 0.4901, 0.9651], ["Ta", 0.8562, 0.6828, 0.6854], ["O", 0.7463, 0.2493, 0.9089], ["Sm", 0.4706, 0.1867, 0.8293], ["O", 0.0221, 0.5025, 0.6466], ["Ta", 0.7258, 0.0397, 0.823], ["O", 0.0519, 0.7309, 0.8665], ["O", 0.7496, 0.129, 0.7478], ["Ta", 0.5031, 0.841, 0.8752], ["O", 0.6063, 0.768, 0.9588], ["O", 0.3596, 0.5279, 0.8507], ["O", 0.0322, 0.8817, 0.9162], ["O", 0.8743, 0.5421, 0.7005], ["Ta", 0.2306, 0.3288, 0.7839], ["Ta", 0.8919, 0.3221, 0.8777], ["O", 0.5002, 0.2259, 0.7531], ["O", 0.3393, 0.4997, 0.6948], ["Ta", 0.6564, 0.1679, 0.6609], ["O", 0.9095, 0.8381, 0.8404], ["O", 0.8166, 0.4136, 0.8578], ["O", 0.5556, 0.9496, 0.908], ["O", 0.5221, 0.4737, 0.9126], ["O", 0.6538, 0.3186, 0.6449], ["O", 0.1382, 0.3237, 0.9599], ["O", 0.6567, 0.5929, 0.8518], ["O", 0.8384, 0.6613, 0.6464], ["O", 0.2375, 0.988, 0.8302], ["O", 0.5694, 0.9526, 0.7949], ["Ta", 0.4733, 0.617, 0.9355], ["Ta", 0.1559, 0.0437, 0.675], ["O", 0.0003, 0.0248, 0.9632], ["O", 0.2536, 0.4913, 0.8005], ["O", 0.6483, 0.8155, 0.6473], ["O", 0.2069, 0.0138, 0.7623], ["O", 0.8458, 0.1674, 0.9621], ["Ta", 0.2296, 0.0184, 0.9259], ["O", 0.4319, 0.9571, 0.7405], ["O", 0.642, 0.8777, 0.8476], ["O", 0.1934, 0.6685, 0.6925]]}, "definitions": "The barrier for holes is the channel's valence edge less the insulator's, and that for electrons is the insulator's conduction edge less the channel's. By our own rule, the glass's valence edge passes over one filled level for every 20 anions, which in oxides usually puts it 0.2 to 0.7 eV under the highest, and with nitrogen can put it further. Its conduction edge passes over up to as many empty levels that are spread over fewer than ten atoms.", "run_times": ["r²SCAN and HSE06 on the channel's crystal in our DFT code (4 atoms): 11 s on 16 vCPUs (Intel Xeon).", "melt, quench and vibrations of the glass with PET-MAD, 6 runs (102 atoms): 1,715 to 2,418 s each on 4 vCPUs (AMD EPYC).", "r²SCAN relaxation of the glass in our DFT code, 6 runs (102 atoms): 250 to 516 s each on 16 vCPUs (AMD EPYC, Intel Xeon).", "levels of the glass in our DFT code, once with HSE06 and twice with dielectric-dependent PBE0, 6 runs (102 atoms): 305 to 469 s each on 16 vCPUs (AMD EPYC, Intel Xeon).", "melt and quench of the insulator on the channel with PET-MAD, 10 runs (279 atoms): 1,454 to 2,737 s each on 16 vCPUs (AMD EPYC).", "r²SCAN relaxation of the stack in our DFT code, 10 runs (369 atoms): 457 to 1,137 s each on 16 vCPUs (Intel Xeon)."]}